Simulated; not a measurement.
{"formula": "Cu2HgO4", "space_group": "I4_1/a", "property": "point defect", "of": {"defect": "La on Hg's site"}, "method": {"name": "DD-RSH-CAM supercell at one k-point, with the atoms held where r²SCAN left them after a search in PBEsol, and corrected for its size", "program": "VASP 6.6.1, with our DFT code for the band gap and the permittivities, and pydefect 0.10.1 for the correction", "known_error": "Seventeen donors' levels were 0.19 eV from measured ones on average, but the six deeper than 0.1 eV were 0.4 off and the worst 1.7."}, "notes": ["Those differ slightly, which adds to the error of any difference between the runs, and can by itself fail a check.", "Only the nearest neighbours are listed, so longer bonds may be left out."], "caution": "Some of these results are doubtful; see the notes after them.", "structure": {"origin_choice": 2, "cell": {"a": 5.762, "c": 9.348}, "sites": [["Cu", "8c", 0, 0, 0], ["Hg", "4b", 0, 0.25, 0.625], ["O", "16f", 0.1367, 0.0211, 0.824]], "relaxed_in": "r²SCAN", "starting_structure": "a calculated one, made by putting other elements into a structure from the Materials Project or the Crystallography Open Database and relaxing it with the learned potential PET-OMat"}, "values": {"host_band_gap_eV": 2.23, "stable_charges": null, "transition_levels": null}, "ground_state": {"method": "r²SCAN", "program": "our DFT code", "energy_above_hull_meV_per_atom": 0, "magnetic_order": "none"}, "notes_on_the_results": {"notes": ["Charges from +1 to −1 were calculated, in a supercell of 84 atoms whose images lie 10.2 Å apart. There, at one mean-value k-point, away from Γ, VASP relaxed ten defect structures with PBEsol, and then, with r²SCAN, the best at each charge that the defect held. A relaxation stops, often at its first step in the second functional, once it is predicted to gain under 4 meV more in the first or 8 meV in the second, and that gain is counted. One that runs out of steps may have up to 50 meV left. The size correction (after Kumagai and Oba) uses a static permittivity of 14.0 to 18.8 by axis, from our DFT code's perturbation theory with r²SCAN. That functional gives this crystal a direct gap of only 0.51 eV, so the permittivity is a rough one, from a coarse k-mesh that avoids the points of high symmetry.", "VASP then ran DD-RSH-CAM on two of the defect's structures and on the perfect cell, with the atoms held. Those are the states that were stable in r²SCAN or might become so, with any other spin that lay lowest in PBEsol but that neither of the two could hold, and the hybrid hasn't tested any other charge. The valence-band top is the perfect cell's highest level, moved by r²SCAN's step from its k-point to the true top, and the gap of 2.2 eV is DD-RSH-CAM's by our DFT code. These values leave out spin–orbit coupling, which narrows the ground state's gap by 0.02 eV. DD-RSH-CAM's share of exact exchange falls from 100% at short range to 9% at long range, which is the inverse of the crystal's electronic permittivity, and is half way between at 0.3 Å. In our tests DD-RSH-CAM gives Cu₂O its measured gap, but makes those of CuCl, CuBr and CuI 0.5 to 0.8 eV too wide.", "The defect seems to be neutral at every Fermi level, with no level found in the gap. No positive state was found to be stable in the gap. No negative state was found to be stable in the gap.", "Counting from the valence-band top, the study from r²SCAN's energies, in HSE06's gap of 1.6 eV, has (+1/0) not settled.", "At a charge of 0, with one unpaired electron, it has 8 O at 2.43 to 2.54 Å, where Hg had 8 O at 2.41 to 2.52 Å.", "At a charge of 0, DD-RSH-CAM leaves a force of 0.8 eV/Å, net of any in the perfect cell, on an atom, so that state might gain up to some tenths of an eV by relaxing.", "Where La has a partly filled d or f shell, its levels are less sure, since its structures and spins come from semilocal functionals, and a hybrid too can misplace such a shell. At a charge of 0 the host's own atoms have taken moments in the hybrid, which the runs without spin lack. That can make it far too stable, so these levels and energies can't be trusted. At a charge of −1 the extra electrons spread widely from each of the search's usual starting structures that settled in PBEsol, whose conduction band lies too low. So four distorted starting structures were relaxed again at a k-point where that band lies 0.16 eV higher. None gave a settled structure with those electrons localised in the gap. A DX centre isn't ruled out.", "The remaining notes are on the crystal's structure and ground state.", "Learned potentials relaxed some other structures of this formula and put them higher, and DFT didn't calculate them, so one may still be lower.", "In r²SCAN, a gap as narrow as this crystal's is often half the real one, or less."]}, "run_times": {"this_property": ["Our DFT code, r²SCAN DFPT permittivity and Born charges with their ground state (14 atoms, 245 k-points, further k-points of its own for the field's response): 26 s on 16 vCPUs (AMD EPYC).", "Our DFT code, RPA@r²SCAN dielectric matrix at one q-point with its ground state (14 atoms, 4 k-points, 647 empty bands, 150 eV screening cutoff): 15 s on 16 vCPUs (Intel Xeon).", "Our DFT code, DD-RSH-CAM single point (14 atoms, 5×5×5 k-mesh): 85 s on 16 vCPUs (Intel Xeon).", "Our DFT code, DD-RSH-CAM's screened stand-in single point with band energies (14 atoms, 5×5×5 k-mesh, bands at 1 k-point): 2.3 min on 16 vCPUs (Intel Xeon).", "Our DFT code, r²SCAN single point (14 atoms, 4×4×4 k-mesh): 6 s on 4 vCPUs (Intel Xeon).", "Our DFT code, HSE06 single point with band energies (14 atoms, 5×5×5 k-mesh, bands at 1 k-point): 1.8 min on 16 vCPUs (Intel Xeon).", "Our DFT code, r²SCAN single point with band energies (14 atoms, 5×5×5 k-mesh, bands at 4 k-points): 6 s on 4 vCPUs (Intel Xeon).", "Our DFT code, r²SCAN DFPT permittivity and Born charges with their ground state (14 atoms, 4×4×4 k-mesh): 4.7 min on 16 vCPUs (Intel Xeon).", "Our DFT code, r²SCAN DFPT Γ-point phonons with their ground state (14 atoms, 4×4×4 k-mesh): 16 min on 16 vCPUs (Intel Xeon).", "pydefect, finite-size charge corrections, 10 runs: 2 to 3 s each on 4 vCPUs, summing to 21 s.", "Its runs, timed or not, include those on the perfect crystal, and the semilocal search for the defect's structures."]}}